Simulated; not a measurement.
{"formula": "Ba2InSbSe5", "space_group": "Cmc2_1", "property": "relaxed structure and ground state", "method": {"name": "r²SCAN0", "program": "dft", "in_general": "The crystal is relaxed with density functional theory in a plane-wave PAW code, using r²SCAN0, a hybrid of r²SCAN with a quarter of exact exchange, with spin. DFT starts from a learned potential's guess (PET-MAD or PET-OMat) where that lies near the starting structure, and from the starting structure too where the guess goes far. A few collinear magnetic orders are tried wherever a moment survives, and the relaxation keeps the starting symmetry unless such an order lowers it. All this is at 0 K, for perfectly ordered crystals, without zero-point energy, spin–orbit coupling, a Hubbard U or long-range dispersion forces. Here r²SCAN relaxes each crystal first and searches its magnetic orders. r²SCAN0 then relaxes it again on a coarser k-mesh, and its energy is corrected to the usual mesh by the change that r²SCAN shows between the two. In HSE06, where we tested it, that leaves an error of about 2 meV per atom in an insulator, and up to 20 in a metal. Where both functionals give a crystal no moments and a gap of over 0.15 eV, and r²SCAN shows that the coarser mesh displaces its structure, that is corrected in the same way."}, "structure": {"cell": {"a": 4.295, "b": 19.17, "c": 13.259}, "sites": [["Ba", "4a", 0, 0.113, 0], ["Ba", "4a", 0, 0.1298, 0.3808], ["In", "4a", 0, 0.4387, 0.2415], ["Sb", "4a", 0, 0.2186, 0.6658], ["Se", "4a", 0, 0.0425, 0.6329], ["Se", "4a", 0, 0.2824, 0.0273], ["Se", "4a", 0, 0.312, 0.3196], ["Se", "4a", 0, 0.3521, 0.6881], ["Se", "4a", 0, 0.4968, 0.9093]], "relaxed_in": "r²SCAN0", "starting_structure": "a measured one from the Crystallography Open Database", "before_relaxation": {"space_group": "Cmc2_1", "cell": {"a": 4.305, "b": 18.968, "c": 13.034}, "sites": [["Ba", "4a", 0, 0.1133, 0], ["Ba", "4a", 0, 0.128, 0.3789], ["In", "4a", 0, 0.4389, 0.238], ["Sb", "4a", 0, 0.2205, 0.6642], ["Se", "4a", 0, 0.0442, 0.6281], ["Se", "4a", 0, 0.2834, 0.0225], ["Se", "4a", 0, 0.3099, 0.3173], ["Se", "4a", 0, 0.3561, 0.6868], ["Se", "4a", 0, 0.4982, 0.9101]]}}, "values": {"volume_Å3_per_atom": 30.32, "density_g_per_cm3": 5.51, "formation_energy_eV_per_atom": -1.471, "band_gap_eV": 2.37, "least_direct_gap_eV": 2.96, "magnetic_order": "none"}, "measured": ["Measured at 153 K: a = 4.305 Å, b = 18.968 Å and c = 13.034 Å (Hao et al., Journal of Solid State Chemistry, 2012; COD 1562734). The relaxed volume is 2.6% larger. In the measured cell, the relaxed fractional coordinates put every atom within 0.08 Å of its measured place."], "notes_on_the_results": {"notes": ["Relaxed Ba₂InSbSe₅: space group Cmc2_1, 18 atoms in the primitive cell, 30.32 Å³ per atom, 5.51 g/cm³", "Neighbours: Ba1 and Ba2 have 8 Se at 3.26 to 3.74 Å. In has 4 Se (1 at 2.55, 2 at 2.61 and 1 at 2.64 Å) [InSe₄ tetrahedron, angles 96 to 115°]. Sb has 6 Se (5 at 2.58 to 3.02 and 1 at 3.40 Å). Se1 has 2 In at 2.61 Å (111° apart), 1 Sb at 3.40 Å and 2 Ba at 3.46 and 3.74 Å. Se2 has 2 Sb at 2.83 Å (99° apart) and 3 Ba (1 at 3.27 and 2 at 3.35 Å). Se3 has 1 In at 2.64 Å, 2 Sb at 3.02 Å and 3 Ba (2 at 3.52 and 1 at 3.59 Å). Se4 has 1 Sb at 2.58 Å and 4 Ba (2 at 3.35 and 2 at 3.36 Å). Se5 has 1 In at 2.55 Å and 4 Ba (2 at 3.26 and 2 at 3.32 Å). The shortest In–Sb distance is 3.84 Å.", "Formation energy: −1.471 eV per atom, from bcc Ba (space group Im-3m), tetragonal In (space group I4/mmm), rhombohedral Sb (space group R-3m) and trigonal Se (space group P3_121).", "Magnetism: no moments.", "r²SCAN had relaxed the crystal to 30.60 Å³ per atom.", "Band gap (r²SCAN0): 2.37 eV, indirect, from a point near k = (0.26, 0.94, 0.01) to Γ. The least direct gap is 2.96 eV, at Γ. On this structure r²SCAN's gap is 1.21 eV, and its least direct gap is 1.71 eV. Here k is in the reciprocal axes of the conventional cell."]}, "run_times": {"this_calculation": ["r²SCAN single point, 4 runs (18 atoms): from 31 s (10 k-points) to 2.0 min (80 k-points) on 4 vCPUs, summing to 4.5 min.", "r²SCAN relaxation (18 atoms, 20 k-points, 7 steps): 13 s on 16 vCPUs (AMD EPYC).", "r²SCAN0 relaxation (18 atoms, 10 k-points, 7 steps): 75 s on 16 vCPUs (AMD EPYC).", "r²SCAN single point with band energies, 3 runs (18 atoms, 20 k-points): from 17 s (bands at 49 k-points) to 47 s (bands at 27 k-points) on 16 vCPUs (AMD EPYC), summing to 85 s.", "r²SCAN0 single point with band energies (18 atoms, 24 k-points, bands at 2 k-points): 89 s on 32 vCPUs (AMD EPYC).", "Together these used 1.9 vCPU-hours."]}}